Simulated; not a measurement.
{"property": "binding energies and charge levels of a defect pair", "host": "silicon", "formula": "Si", "space_group": "Fd-3m", "defect": "an interstitial H next to an interstitial O", "symbol": "H_i–O_i", "method": "The defects' values and the gaps are calculated by DFT, and not measured. The main ones are the hybrid HSE06's, with r²SCAN's beside them where those were obtained. The program is the DFT code, a plane-wave PAW code, at 420 eV, with one mean-value k-point in each supercell. In every functional the cell is held at r²SCAN's lattice, and the host's sites and the distances between them are r²SCAN's. At each charge r²SCAN relaxed many starts in the small cell (sites, bonds made or broken, spins and random moves), and the best of those in the main cell. HSE06 then relaxed the best few at the charges that might be stable, with further starts where a carrier might settle on one atom. In the main cell the lowest states' energies add r²SCAN's change from that k-point to a 2×2×2 mesh. Charged cells have Kumagai and Oba's correction (Phys. Rev. B 89, 195205), by our own code, with the static permittivity. Band edges are the perfect crystal's in the same functional, a hybrid's from a coarse mesh plus r²SCAN's change to a fine one, and they aren't shifted to the measured gap. As a check of the size, r²SCAN's lowest structures were relaxed again in the large cell. There is no spin–orbit coupling, dispersion term or vibrational energy. Each run's spin is collinear and fixed. Open shells with no net spin were tried only on dangling bonds in a covalent crystal, or where some moments had turned over by themselves. Holes on separate anions were mostly tried only with parallel spins, so their net spin is undecided.", "known_error": "Against 60 measured levels of pairs, most of them in Si and none a deep one in an oxide, this method's HSE06 missed by 0.09 eV on average and by at most 0.42, so close levels or spins may be in the wrong order, and 14 of the 60 came out metastable or at or beyond a band's edge. Against 18 measured binding energies HSE06 missed by 0.21 eV on average and by at most 0.74, nearly always binding too strongly. Other functionals' values weren't checked against measurements. Levels in wide-gap oxides and nitrides are probably less sure, since they move with the share of exact exchange. The large cell moved about 95% of r²SCAN's levels and bindings by 0.09 eV or less, though it tends to move a layered host's further. Searching 61 defects again, with three times the random moves, found a lower state in HSE06 for 5 of them, by 0.2 to 0.5 eV, and at 7 of 183 stable charges.", "definitions": "The two parts are nearest neighbours of their kinds of site, and an interstitial lies beside its partner or on an atom beside it. A binding energy is the separate parts' energy less the pair's, so it's positive where they attract. At a fixed charge the parts share it in the cheapest way that their counted states allow, which may leave a hole (h⁺) or an electron (e⁻) to the crystal. At a given Fermi level each has its own stable charge, and electrons come and go at that level. A neutral defect is the lowest of its neutral state and its charged ones with their carriers given to the crystal, at the band's edge or self-trapped. Each charge has the lowest sites, shape and spin that were found for it, so a level may join states on unlike sites. Levels are thermodynamic. Stable charges, structures and unlabelled values are HSE06's. A level at or just beyond an edge is of a localised state, and may lie inside the real gap, above all where HSE06's is too narrow. Another functional's values are for the same charges, from its own valence band, and may lie outside its own gap. They're left out where no such state was obtained in it, or its lowest isn't counted. A state isn't counted if a carrier has over 30% of its weight spread on the far half of the atoms, so shallow, hydrogen-like levels are missing, and such a donor or acceptor shows as charged across the gap. Nor is one in which the host breaks down at an extreme charge, by joining its anions with more holes than the parts bring or by further atoms leaving their sites, though most that have a milder charge's shape do count, as do most pairs with v_O at +2. Such states weren't searched in full. A state's energy is its cell's less the perfect cell's, with its electrons exchanged at the valence band's top and no reservoir for its atoms. Its nearest atoms are in Å from its middle. An atom's moment is the spin in its share of the cell, which can be a neighbour's dangling bond's. A small v is a vacancy.", "notes_with_values_in_HSE06_unless_they_name_another_method": [], "band_gap_eV": {"HSE06": 1.14, "r2SCAN": 0.77}, "binding_energies": {"at_fixed_charge": [{"reaction": "H_i(+1) + O_i(0) → H_i–O_i(+1)", "binding_eV": {"HSE06": 0.32, "r2SCAN": 0.32, "r2SCAN_in_the_large_cell": 0.31}}, {"reaction": "H_i(-1) + O_i(0) → H_i–O_i(-1)", "binding_eV": {"HSE06": 0.49, "r2SCAN": 0.48, "r2SCAN_in_the_large_cell": 0.47}}], "by_fermi_level_in_HSE06": [{"fermi_level": "the valence band's top", "reaction": "H_i(+1) + O_i(0) → H_i–O_i(+1)", "binding_eV": {"HSE06": 0.32}}, {"fermi_level": "mid-gap", "reaction": "H_i(+1) + O_i(0) → H_i–O_i(+1)", "binding_eV": {"HSE06": 0.32}}, {"fermi_level": "the conduction band's bottom", "reaction": "H_i(-1) + O_i(0) → H_i–O_i(-1)", "binding_eV": {"HSE06": 0.49}}], "between_neutral_defects_in_HSE06": {"binding_eV": {"HSE06": 0.3}, "with_their_carriers_in_the_crystal": []}}, "stable_charges_in_HSE06": [1, -1], "charge_transition_levels": [{"transition": "(+1/-1)", "above_valence_band_eV": {"HSE06": 0.71, "r2SCAN": 0.48, "r2SCAN_in_the_large_cell": 0.48}, "below_conduction_band_in_HSE06_eV": 0.44}], "levels_of_metastable_charges_between": [{"transition": "(+1/0)", "above_valence_band_eV": {"HSE06": 0.97, "r2SCAN": 0.64}, "below_conduction_band_in_HSE06_eV": 0.17}, {"transition": "(0/-1)", "above_valence_band_eV": {"HSE06": 0.45, "r2SCAN": 0.32}, "below_conduction_band_in_HSE06_eV": 0.7}], "parts_alone": {"H_i": {"stable_charges_in_HSE06": [1, -1], "charge_transition_levels": [{"transition": "(+1/-1)", "above_valence_band_eV": {"HSE06": 0.8, "r2SCAN": 0.56, "r2SCAN_in_the_large_cell": 0.56}, "below_conduction_band_in_HSE06_eV": 0.35}], "levels_of_metastable_charges_between": [{"transition": "(+1/0)", "above_valence_band_eV": {"HSE06": 0.95, "r2SCAN": 0.62, "r2SCAN_in_the_large_cell": 0.59}, "below_conduction_band_in_HSE06_eV": 0.2}, {"transition": "(0/-1)", "above_valence_band_eV": {"HSE06": 0.64, "r2SCAN": 0.5, "r2SCAN_in_the_large_cell": 0.52}, "below_conduction_band_in_HSE06_eV": 0.5}]}, "O_i": {"stable_charges_in_HSE06": [0], "charge_transition_levels": []}}, "states": [{"method": "HSE06, with r²SCAN's change to the finer mesh in its energy", "charge": 1, "stable_for_fermi_levels_eV": [0.0, 0.71], "net_spin_μB": 0, "structure": "One O lies between the sites, with 2 Si at 1.61 to 1.65 Å. One H lies between the sites, with 2 Si at 1.58 to 1.62 Å. Those two atoms are 2.40 Å apart.", "energy_eV": {"HSE06": -582.593}, "of_which_Kumagai_Oba_correction_eV": 0.13, "nearest_atoms": ["O 0.79 -0.77 -0.47", "H -0.79 0.77 0.47", "Si 0.29 -0.27 0.97", "Si -1.29 1.32 -0.97", "Si 1.87 -1.85 -1.10", "Si -2.54 2.57 0.54", "Si -1.10 -1.76 2.05", "Si 1.79 1.13 2.04", "Si 0.38 -3.16 -2.30", "Si 3.19 -0.35 -2.30"], "next_state_found": {"method": "HSE06, with r²SCAN's change to the finer mesh in its energy", "higher_by_eV": {"HSE06": 0.17}, "net_spin_μB": 0, "structure": "One O lies between the sites, with 1 H at 0.98 Å and 2 Si at 1.76 Å. One H lies between the sites, with 1 O at 0.98 Å and 6 Si at 2.25 to 2.60 Å. Those two atoms are 0.98 Å apart. Of the host's other atoms, these have drawn apart: Si–Si from 2.36 to 3.38 Å."}}, {"method": "HSE06, with r²SCAN's change to the finer mesh in its energy", "charge": 0, "stable_for_fermi_levels_eV": null, "net_spin_μB": 1, "structure": "One O lies between the sites, with 2 Si at 1.62 to 1.65 Å. One H lies between the sites, with 2 Si at 1.56 to 1.72 Å. Those two atoms are 2.38 Å apart. Its largest moments, in μB, are 0.22 on Si.", "energy_eV": {"HSE06": -581.624}, "of_which_Kumagai_Oba_correction_eV": 0}, {"method": "HSE06, with r²SCAN's change to the finer mesh in its energy", "charge": -1, "stable_for_fermi_levels_eV": [0.71, 1.14], "net_spin_μB": 0, "structure": "One O lies between the sites, with 2 Si at 1.59 to 1.68 Å. One H lies between the sites, with 1 Si at 1.65 Å. Those two atoms are 3.32 Å apart. Of the host's other atoms, these have drawn apart: Si–Si from 2.36 to 3.27 Å.", "energy_eV": {"HSE06": -581.176}, "of_which_Kumagai_Oba_correction_eV": 0.083, "nearest_atoms": ["O 0.98 -0.93 -0.97", "H -0.98 0.93 0.97", "Si 1.87 -1.90 -1.87", "Si -0.02 -0.01 0.02", "Si -2.43 -0.37 2.42", "Si -2.44 2.39 -0.33", "Si 0.33 2.39 2.44", "Si -1.11 -1.76 1.11", "Si -1.13 1.07 -1.72", "Si 1.72 1.07 1.12", "Si -1.03 3.70 1.03", "Si -3.75 0.98 1.03", "Si -1.03 0.98 3.75", "Si 3.14 -0.42 -3.15", "Si 3.13 -3.18 -0.37", "Si 0.37 -3.18 -3.13"], "next_state_found": {"method": "HSE06, with r²SCAN's change to the finer mesh in its energy", "higher_by_eV": {"HSE06": 0.31}, "net_spin_μB": 0, "structure": "One H lies between the sites, with 1 Si at 1.65 Å. One O lies between the sites, with 2 Si at 1.64 to 1.65 Å. Those two atoms are 2.30 Å apart."}}], "search": {"charges_tried": [-3, -2, -1, 0, 1, 2, 3], "r2SCAN_relaxations_in_the_small_cell": 371, "r2SCAN_relaxations_in_the_main_cell": 21, "HSE06_relaxations": 11}, "host_crystal": {"lattice": "relaxed in r²SCAN", "primitive_cell_Å": ["0.0000 2.7221 -2.7221", "-2.7221 -2.7221 0.0000", "0.0000 2.7221 2.7221"], "atoms_Å": ["Si -2.0415 0.6805 -2.0416", "Si -0.6805 2.0416 2.0416"], "static_permittivity_in_r2SCAN_xx_yy_zz": [11.7, 11.7, 11.7], "supercells": {"small": {"atoms": 64, "nearest_image_Å": 10.9}, "main": {"atoms": 216, "nearest_image_Å": 16.3, "matrix": [[-3, -6, -3], [-3, 0, 3], [-3, 0, -3]], "k_point": [0.23, -0.23, -0.25]}, "large": {"atoms": 512, "nearest_image_Å": 21.8}}}, "run_times": ["search of many r²SCAN relaxations, four at a time, in the small cell, 12 runs (65 to 66 atoms): 481 to 1,278 s each on 16 vCPUs (AMD EPYC).", "r²SCAN relaxation, in the main cell, 22 runs: 70 to 459 s each on 8 vCPUs (AMD EPYC).", "HSE06 band edges, in the primitive cell (2 atoms): 7 s on 32 vCPUs (AMD EPYC).", "r²SCAN band edges, in the primitive cell, 2 runs (2 atoms): 6 to 14 s each on 32 vCPUs (AMD EPYC).", "HSE06 relaxation, in the main cell, 12 runs: 7 to 19 s each on one H100.", "r²SCAN single point, in the main cell on 2×2×2 k-points, 18 runs: 87 to 336 s each on 16 vCPUs (AMD EPYC).", "r²SCAN single point, in the main cell, 8 runs: 49 to 183 s each on 8 vCPUs (AMD EPYC).", "r²SCAN relaxation, in the large cell: 113 s on 32 vCPUs (AMD EPYC).", "r²SCAN relaxation, in the large cell, 2 runs: 10 to 11 s each on one H100."]}